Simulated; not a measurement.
{"formula": "NiPd6Ag", "space_group": "P4/mmm", "property": "relaxed structure and formation energy", "method": {"name": "r²SCAN", "program": "dft", "known_error": "On magnetic metals in our tests, it missed measured formation enthalpies by 0.08 eV per atom and volumes by 2% on average. Its competing phases and elements may have used any of our builds. Put on one zero, their energies agreed within 0.13 meV per atom in nine of ten, but about one magnetic run in fifty ended in another state."}, "notes": ["A learned potential took the relaxation's first steps, and DFT finished it. No distortion of lower symmetry was looked for, except any that an order of spins or orbitals brings, so the crystal may be unstable against one.", "The hull is built from a list of measured and predicted phases of these elements, in the same method. Most of those were relaxed by a learned potential and then loosely by DFT, which in a few left the potential's cell as it was.", "In our tests the cohesive energies of 22 transition metals missed by 0.4 eV per atom on average, and a compound carries its elements' errors in proportion.", "The states at the Fermi level are averaged over about 0.1 eV.", "A label such as Pd1 counts that element's sites, in the structure's order.", "The formation energy is relative to ferromagnetic fcc Ni, fcc Pd (ferromagnetic in r²SCAN, unlike the real metal; the moments lower that metal by about 10 meV per Pd atom) and fcc Ag.", "Our list of phases has no other structure of this formula, so none was compared.", "r²SCAN can give a metal moments that are too large, or that the real one lacks, and can choose the wrong order."], "caution": "Some of these results are doubtful; see the notes after them.", "values": {"formation_energy_eV_per_atom": -0.006, "energy_above_hull_meV_per_atom": 24, "cohesive_energy_eV_per_atom": 4.02, "band_gap_eV": 0.0, "states_at_fermi_level_per_eV_per_atom": 0.96, "unenhanced_sommerfeld_coefficient_mJ_per_K2_per_mol_of_atoms": 2.26, "density_g_per_cm3": 11.29, "volume_Å3_per_atom": 14.8, "magnetic_order": "ferromagnetic", "kind_of_order_is_decided_in_this_method": true, "net_moment_μB_per_formula_unit": 2.71, "dimensions_of_bonding": 3, "is_polar": false, "nearest_neighbours_Å": {"Ni–Pd": 2.69, "Pd–Pd": 2.69, "Pd–Ag": 2.76}, "neighbours": {"Ni": "12 Pd (8 at 2.69 and 4 at 2.76 Å) [cuboctahedron]", "Pd1": "8 Pd at 2.69 Å and 4 Ni at 2.76 Å [cuboctahedron]", "Pd2": "4 Ag at 2.76 Å and 8 Pd at 2.81 Å [cuboctahedron]", "Pd3": "2 Ni at 2.69 Å, 8 Pd (2 at 2.69, 4 at 2.76 and 2 at 2.81 Å) and 2 Ag at 2.81 Å [cuboctahedron]", "Ag": "12 Pd (4 at 2.76 and 8 at 2.81 Å) [cuboctahedron]"}, "shortest_distances_of_other_pairs_Å": {"Ni–Ag": 3.87, "Ni–Ni": 3.91, "Ag–Ag": 3.91}, "lowest_mixture_of_other_formulas": [{"formula": "NiPd3", "space_group": "P4/mmm", "share_of_atoms": 0.5, "formation_energy_eV_per_atom": -0.023, "structure_is_by_analogy": true}, {"formula": "PdAg", "space_group": "R-3m", "share_of_atoms": 0.25, "formation_energy_eV_per_atom": -0.076, "structure_is_from": "the Materials Project"}, {"formula": "Pd", "share_of_atoms": 0.25}], "energy_above_that_mixture_meV_per_atom": 24}, "structure": {"cell": {"a": 3.909, "c": 7.75}, "sites": [["Ni", "1a", 0, 0, 0], ["Pd", "1c", 0.5, 0.5, 0], ["Pd", "1d", 0.5, 0.5, 0.5], ["Pd", "4i", 0, 0.5, 0.2387], ["Ag", "1b", 0, 0, 0.5]], "relaxed_in": "r²SCAN", "before_relaxation": {"source": "a calculated one from the Alexandria database", "space_group": "P4/mmm", "cell": {"a": 3.945, "c": 7.833}, "sites": [["Ni", "1a", 0, 0, 0], ["Pd", "1c", 0.5, 0.5, 0], ["Pd", "1d", 0.5, 0.5, 0.5], ["Pd", "4i", 0, 0.5, 0.2385], ["Ag", "1b", 0, 0, 0.5]]}}, "notes_on_the_results": {"notes": ["In its magnetic order, a distortion strains the crystal by up to 0.3% and shifts atoms by up to 0.02 Å, which is averaged out in the structure that is given.", "The search for the ground state has two passes, and its times and messages cover both. That descent is used where it ends clearly lower. The competing phases had no such descent, so a magnetic one may have a lower state too, which would raise the crystal against it.", "The filling of the orbitals can lower the symmetry, and so split sites and k-points that would be equivalent. The space group, polarity and names of k-points here are those of the structure with any slight distortion averaged out. To within 0.01 Å, the relaxed atoms themselves have the space group P2/m."]}, "run_times": {"relaxation_and_ground_state": ["The learned potential PET-OMat, first guess at the structure, which DFT may not use (8 atoms): 11 s on 4 vCPUs (AMD EPYC).", "r²SCAN single point, 11 runs (spin-polarised): from 24 s (16 atoms, 147 k-points, light settings) to 1.9 min (8 atoms, 784 k-points) on 4 vCPUs, summing to 7.9 min.", "r²SCAN single point, 5 runs (spin-polarised): from 16 s (16 atoms, 192 k-points, light settings) to 2.4 min (16 atoms, 392 k-points) on 16 vCPUs, summing to 4.7 min.", "r²SCAN relaxation (8 atoms, 300 k-points, spin-polarised, 6 steps): 32 s on 16 vCPUs (AMD EPYC).", "r²SCAN relaxation (8 atoms, 300 k-points, spin-polarised, 6 steps): 2.3 min on 4 vCPUs (Intel Xeon).", "r²SCAN single point (8 atoms, 294 k-points, light settings): 7 s on 4 vCPUs (AMD EPYC).", "r²SCAN search for the lowest filling of the orbitals (8 atoms, 64 k-points, spin-polarised): 27 s on 4 vCPUs (Intel Xeon).", "r²SCAN relaxation, 4 runs (8 atoms, spin-polarised): from 2.3 min (320 k-points, 6 steps) to 3.6 min (784 k-points, 5 steps) on 4 vCPUs (Intel Xeon), summing to 12 min.", "r²SCAN relaxation (16 atoms, 392 k-points, spin-polarised, 4 steps): 3.4 min on 16 vCPUs (Intel Xeon).", "r²SCAN single point, 16 runs (light settings): from 25 s (8 atoms, 288 k-points) to 12 min (32 atoms, 80 k-points, spin-polarised) on 4 vCPUs (Intel Xeon), summing to 29 min.", "r²SCAN single point with band energies (8 atoms, 784 k-points, bands at 516 k-points, spin-polarised): 2.5 min on 4 vCPUs (Intel Xeon).", "Together these used 5.9 vCPU-hours."]}}